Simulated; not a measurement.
{"material": "amorphous Sn₅₀Ge₂₈W₁₇Al₅ oxide", "nominal_atomic_percent": {"Al": 1.59, "Ge": 8.9, "O": 68.2, "Sn": 15.9, "W": 5.41}, "how_its_cells_were_made": "The learned potential PET-MAD-S 1.6 cooled 6 melts of about 100 atoms (starting temperature 3400 to 3800 K) at 75 to 83 K/ps, with its pressure corrected to DFT's, to 45% of their starting temperature, and then to 300 K in a few ps. VASP, in r²SCAN+rVV10 without spin, then relaxed each glass's atoms and volume at 0 K. Springs kept the hot anions from pairing. So fast a quench leaves more disorder than a real glass has, and the composition may really crystallise or unmix.", "cell": "Number 3 of 5. One cell's values scatter about the glass's.", "atoms_in_the_cell": {"Al": 2, "Ge": 9, "O": 68, "Sn": 16, "W": 5}, "structure": {"method": "A learned potential's quench, last relaxed in r²SCAN+rVV10 by our DFT code.", "cubic_cell_side_angstrom": 11.305, "positions_angstrom": {"Al": [[0.85, 0.32, 6.02], [9.4, 7.25, 3.34]], "Ge": [[7.55, 2.55, 6.5], [6.38, 0.41, 4.84], [0.01, 2.58, 4.1], [4.22, 2.67, 6.8], [2.14, 10.52, 3.14], [4.83, 3.25, 3.85], [4.05, 3.59, 0.9], [8.52, 0.46, 0.4], [7.23, 3.19, 0.41]], "O": [[2.33, 10.81, 4.87], [9.42, 9.05, 3.82], [6.91, 4.91, 8.95], [5.67, 9.05, 10.27], [2.21, 8.29, 8.79], [1.54, 3.7, 7.23], [2.82, 2.51, 0.07], [10.77, 10.74, 5.32], [8.18, 3.08, 10.28], [5.89, 4.54, 3.46], [11.09, 8.35, 10.2], [3.3, 1.26, 7.03], [10.81, 7.37, 2.24], [3.01, 0.12, 1.86], [3.98, 3.6, 5.34], [10.08, 1.61, 3.36], [10.28, 10.29, 8.58], [2.79, 8.87, 3.05], [8.95, 7.11, 5.26], [6.49, 6.98, 0.22], [10.85, 3.49, 9.14], [4.51, 6.59, 9.35], [7.63, 4.13, 5.77], [6.27, 7.87, 5.02], [1.51, 6.35, 0.88], [4.47, 0.32, 10.83], [1.58, 10.57, 7.27], [3.53, 8.53, 6.09], [9.77, 0.96, 10.57], [10.52, 3.46, 5.51], [7.6, 4.66, 1.21], [5.93, 2.36, 7.12], [7.69, 7.1, 2.79], [8.39, 9.31, 6.49], [8.96, 8.06, 0.45], [7.84, 1.22, 5.41], [8.82, 2.6, 7.76], [1.13, 1.74, 5.08], [0.9, 3.67, 3.11], [6.61, 9.43, 1.44], [10.59, 5.04, 0.87], [7.39, 10.77, 10.77], [5.01, 7.37, 2.61], [1.75, 11.07, 10.36], [9.61, 6.19, 9.88], [10.96, 8.13, 7.46], [5.43, 10.85, 6.0], [4.15, 3.99, 8.06], [9.18, 10.71, 1.57], [3.72, 3.0, 2.5], [11.11, 1.35, 7.4], [6.08, 8.73, 7.64], [3.31, 8.57, 0.3], [0.56, 10.65, 2.53], [7.02, 10.52, 3.77], [5.45, 1.62, 4.0], [2.33, 6.28, 3.42], [7.57, 0.29, 8.06], [8.19, 6.81, 7.64], [9.99, 5.5, 3.7], [10.04, 4.93, 7.38], [5.49, 3.13, 0.03], [4.25, 5.35, 1.04], [0.45, 7.77, 4.89], [5.71, 6.16, 6.83], [7.63, 1.72, 1.25], [7.94, 8.78, 9.47], [4.3, 10.28, 8.55]], "Sn": [[3.16, 7.17, 1.66], [10.76, 6.9, 0.25], [0.42, 5.46, 2.49], [0.83, 9.65, 8.91], [9.4, 0.76, 8.66], [10.06, 10.92, 3.3], [3.87, 8.52, 9.74], [9.57, 7.93, 8.84], [6.23, 5.83, 1.98], [3.58, 10.51, 6.64], [10.28, 8.81, 5.7], [9.29, 5.14, 5.51], [2.37, 7.79, 4.74], [6.37, 10.37, 8.95], [8.99, 4.45, 9.16], [6.51, 8.69, 3.25]], "W": [[7.23, 7.95, 6.56], [5.32, 5.38, 8.32], [7.31, 8.56, 0.02], [2.91, 0.65, 0.11], [11.22, 3.24, 7.39]]}}, "density": {"method": "The volume that VASP's r²SCAN+rVV10 gave after the learned potential's quench.", "known_error": "It was 4% from the measured density (root mean square) in 45 oxide glasses and dense films.", "g_per_cm3": 5.3}, "thermal_conductivity": {"method": "Calculated by the harmonic theory of Allen and Feldman, in r²SCAN+rVV10 without spin, by our plane-wave PAW DFT code. That relaxed the cell's atoms again at its volume, to 0.003 eV/Å, and found its force constants by perturbation theory, at 500 eV and Γ. They were interpolated to 4×4×4 wavevectors, with the long-ranged forces of the Born charges. A mode's diffusivity sums its couplings to the others by the heat flux, and we gave that sum's delta function a Gaussian's standard deviation of 1.1 meV, which is four spacings of the lower half of the modes. The modes have Bose–Einstein statistics, and the structure is frozen at every temperature. Anharmonicity, the long free paths of sound waves, any electrons' heat and a film's interfaces are left out.", "known_error": "It usually reads low, and it failed its check on films. For about 55 bulk oxide glasses at room temperature, it gave a median 0.8 of the measured value, and 0.65 to 1.1 for eight in ten. About a quarter of those were measured as diffusivities, which we multiplied by our own heat capacities. For 19 oxide and nitride films the median was 0.8 too, but that range was 0.5 to 1.6, and it predicted the changes between one laboratory's films no better than assuming none. In–Zn and In–Ga–Zn oxides read 0.45 to 0.75, and no oxide of Hf or Zr could be checked. Other temperatures are nearly unchecked, and the cold values can be much lower still, as Si₃N₄'s was at 100 K.", "at_300_k_w_per_m_k": 0.545, "along_x_y_and_z_at_300_k_w_per_m_k": [0.465, 0.579, 0.591], "by_temperature_w_per_m_k": {"100 K": 0.328, "150 K": 0.417, "200 K": 0.474, "250 K": 0.515, "300 K": 0.545, "400 K": 0.585, "500 K": 0.608, "600 K": 0.623}}, "dielectric_response": {"method": "Perturbation theory in r²SCAN+rVV10 by our DFT code, on a shifted 2×2×2 mesh, with the ions' part from the harmonic modes at Γ. One soft mode can dominate that part in a cell.", "known_error": "These weren't themselves checked against measurements. In 356 oxide cells both constants were a median 2% above those of a method in VASP, whose static constant erred by about 25% against measured oxides. That one was 1.6 to 1.8 times too high for five of nine films with much La or Zr, and only 0.4 to 0.6 of the four highest measured constants, those of Nb₂O₅, SrTa₂O₆, LaLuO₃ and a bismuth borate.", "electronic_dielectric_constant": 3.46, "static_dielectric_constant": 9.82, "mean_born_charges_e": {"Al": 2.99, "Ge": 3.45, "O": -1.84, "Sn": 4.03, "W": 4.7}}, "notes_on_the_results": {"remarks": ["One melt gave no relaxation. The relaxation stalled."]}, "run_times": ["r²SCAN+rVV10 relaxation, perturbation theory with a field and Allen–Feldman sums in our DFT code (100 atoms): 735 s on 16 vCPUs (AMD EPYC)."]}